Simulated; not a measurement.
{"material": "amorphous SiO₂/largely crystalline HfO₂ with an oxide layer of 50% B and 50% V", "family": "dipole layers between amorphous silica and largely crystalline hafnia", "design": {"dopant": "B", "codopant": "V", "share": 50}, "added_cations_1e14_per_cm2": {"B": 3.63, "V": 3.63}, "method": "Learned potentials made this structure. NEP89 quenched the two films, and PET-MAD relaxed them, and then, with every mass set to 25 u, melted the middle of the stack at 5000 K, held it at 3200 K for 4.5 ps, cooled it to 1400 K in 9 ps and then to 100 K, and relaxed it. r²SCAN at 500 eV (PAW, Γ point, dipole correction) then relaxed it for up to 12 steps, towards 0.12 eV/Å. Atoms tagged 0 stayed where the potentials put them, and those tagged 2 moved as one body. The undoped stacks' and crystalline oxides' values were calculated beforehand in the DFT code, with the same PAW files. A threshold shift is the vacuum step of a blank, which is the same stack with a layer of HfO₂, less this stack's.", "check_against_measurements": "This method missed its check: for six elements, differences between mean shifts were 0.32 V off, where 0.25 was allowed and predicting no change gives 0.44. That supports a large change's direction, and not its size. The other quantities are unchecked. No measured shift was compared for B. No measured shift was compared for V.", "limits": "There is no silicon channel, gate metal or fixed charge, and the layer was put at the interface by hand. The potentials have no explicit long-range electrostatics. PET-MAD's energies favour large dipoles more than r²SCAN's do, so it probably exaggerates differences between layers. The slab's free faces can set its gap. The melt's height is fixed by an assumed volume for each oxide, which the added thickness mostly repeats.", "note": "This is one small glass. Its step scatters from glass to glass by 0.6 to 1.2 V, depending on the layer, so only the mean of many is a prediction. A state's shares are as the DFT code divides it among the atoms, and another division would give other shares.", "zero_of_the_shifts": "The blank only adds HfO₂ to HfO₂, which should shift nothing, yet its vacuum step lies 0.26 ± 0.05 V from that of the stack with no layer, for an unknown cause. So the zero of these shifts is unsure by about that much, and those from the blank were mostly more negative than the measured ones. This layer's mean shift is negative from the blank and positive from the stack with no layer, so the calculation doesn't show which way it moves a threshold.", "threshold_shift_of_all_cells_V": {"mean": -0.164, "standard_error": 0.074, "cells": 119, "mean_from_the_stack_with_no_layer": 0.111}, "left_out_of_the_mean_because": "the gap was under 0.2 eV", "r2SCAN": {"vacuum_step_hafnia_less_silica_eV": -3.301, "slab_gap_eV": 0.039, "highest_filled_state_shares": {"O": 0.94, "Si": 0.06, "Hf": 0.0, "V": 0.0, "B": 0.0}, "lowest_empty_state_shares": {"O": 0.23, "Si": 0.0, "Hf": 0.03, "V": 0.74, "B": 0.0}, "threshold_shift_V": 1.405, "largest_force_left_eV_per_angstrom": 0.097, "dopants": {"B": {"effective_coordination_number": 2.98, "oxygen_bond_angstrom": 1.369, "share_of_its_oxygens_on_Si": 0.2, "share_of_its_oxygens_on_Hf": 0.3}, "V": {"effective_coordination_number": 4.04, "oxygen_bond_angstrom": 1.731, "share_of_its_oxygens_on_Si": 0.24, "share_of_its_oxygens_on_Hf": 0.53}}, "Si_O_Si_bridges": 43, "oxygens_on_one_Si": 10, "O_O_bonds": 0}, "structure_from_the_learned_potentials": {"cell_angstrom": [10.5, 10.5, 29.0], "elements": "O O O O Si Si O Si Si Si Si O O Si O O O O Si O O O Si O O O Si Si O Si Si Si Si O O O O Si O O O Si O Si O O O O Si O O O O O O Si Si O Si O O O O O Si O O O O Si O O Hf O O O O O O O O O O O O O O Hf O Hf O Hf O O Hf O O O O O Hf Hf O Hf O O O O O Hf O Hf Hf Hf O Hf O Hf O Hf O O O O O O Hf Hf Hf O Hf O O O Hf Hf Hf O O O O Hf Hf O O V O V O O O O B B O B O O O V O O B O O V O O", "tags": "111001101011111101001001001001000101011101111011100000110100111010100101112111121122211222112212121121212222222112221212121211122212112121121112111111111111111111111111", "positions_angstrom": [[1.296, 3.868, 10.777], [0.527, 10.469, 11.782], [9.686, 2.193, 15.48], [1.158, 9.436, 7.137], [10.282, 9.322, 7.943], [6.356, 5.284, 12.31], [3.687, 1.807, 12.413], [3.871, 9.848, 6.451], [8.247, 1.379, 15.5], [7.702, 5.45, 6.403], [3.475, 0.374, 9.295], [4.194, 7.029, 10.748], [0.858, 6.414, 10.33], [10.096, 9.437, 12.568], [8.966, 5.104, 15.444], [7.655, 1.208, 14.028], [6.388, 6.367, 6.203], [4.58, 5.508, 15.925], [8.786, 3.986, 8.796], [4.925, 8.612, 6.281], [10.241, 4.629, 8.813], [4.45, 1.598, 8.773], [5.206, 7.167, 6.964], [10.418, 7.882, 12.301], [5.641, 7.363, 8.529], [8.546, 9.056, 5.363], [3.865, 6.553, 12.274], [4.771, 2.083, 7.259], [7.656, 3.997, 5.668], [1.06, 4.968, 9.607], [1.164, 9.407, 5.525], [3.706, 4.853, 7.859], [9.131, 0.048, 5.766], [4.804, 4.98, 9.073], [3.899, 6.18, 6.924], [8.118, 3.746, 10.198], [9.299, 10.493, 7.396], [8.198, 2.988, 11.597], [5.851, 10.477, 12.606], [4.39, 7.452, 13.503], [9.624, 7.906, 7.483], [0.45, 0.504, 10.196], [2.284, 6.551, 12.506], [7.401, 0.434, 12.627], [4.072, 10.309, 10.725], [0.422, 7.996, 5.117], [1.972, 0.811, 9.648], [6.554, 6.003, 10.839], [5.346, 6.353, 9.784], [3.931, 3.467, 7.028], [6.352, 2.299, 7.127], [4.395, 0.877, 6.216], [0.125, 0.099, 5.06], [2.744, 9.601, 5.266], [7.26, 6.449, 16.336], [0.548, 3.72, 12.21], [9.46, 7.758, 5.847], [3.529, 10.039, 13.536], [7.792, 2.586, 6.474], [8.871, 6.288, 5.627], [7.133, 3.885, 12.47], [7.578, 1.509, 11.46], [6.82, 6.216, 13.572], [8.246, 1.367, 5.484], [4.289, 0.295, 12.251], [8.867, 2.793, 7.685], [9.63, 2.959, 12.356], [2.251, 5.004, 8.558], [7.91, 5.144, 8.008], [0.776, 6.569, 11.938], [3.472, 9.816, 8.039], [0.003, 9.554, 9.505], [9.816, 0.598, 19.846], [8.407, 7.896, 18.355], [1.488, 9.479, 23.938], [9.214, 7.49, 15.444], [8.447, 0.658, 18.441], [7.319, 2.237, 16.465], [3.251, 5.97, 20.276], [6.731, 5.981, 23.94], [3.176, 9.562, 20.16], [3.079, 0.95, 18.422], [1.803, 7.729, 22.121], [9.546, 9.484, 23.888], [9.543, 5.988, 23.895], [4.524, 3.176, 16.583], [8.49, 2.562, 20.21], [5.584, 0.731, 23.509], [4.333, 4.238, 21.928], [8.175, 5.984, 22.418], [6.451, 4.343, 18.41], [4.472, 7.838, 19.806], [4.333, 0.731, 21.923], [7.059, 4.233, 22.125], [5.594, 6.907, 14.945], [7.058, 0.732, 22.124], [0.446, 7.027, 18.07], [4.289, 5.991, 23.886], [8.523, 5.832, 20.007], [0.583, 5.844, 20.203], [5.587, 4.233, 23.512], [4.584, 0.77, 19.81], [7.057, 7.733, 22.127], [4.822, 4.378, 19.827], [1.806, 0.731, 22.12], [9.585, 0.733, 21.934], [9.545, 2.482, 23.889], [6.732, 9.483, 23.94], [1.804, 4.235, 22.115], [2.921, 9.48, 22.404], [4.29, 9.484, 23.878], [7.196, 2.381, 18.468], [9.901, 7.582, 19.699], [0.341, 0.731, 23.515], [9.584, 4.235, 21.935], [5.583, 7.732, 23.513], [5.849, 7.903, 18.246], [0.341, 4.232, 23.516], [8.498, 10.28, 15.963], [0.338, 7.73, 23.519], [0.478, 9.362, 19.642], [1.487, 5.978, 23.939], [8.473, 9.484, 20.336], [1.488, 2.485, 23.932], [5.682, 2.521, 19.968], [3.77, 4.822, 18.052], [7.098, 6.281, 18.479], [2.924, 5.983, 22.407], [8.173, 9.483, 22.417], [4.29, 2.484, 23.877], [9.944, 4.158, 19.874], [6.732, 2.482, 23.936], [3.449, 2.884, 14.534], [5.717, 9.514, 20.199], [8.175, 2.482, 22.415], [7.129, 9.535, 18.756], [2.922, 2.484, 22.402], [3.168, 2.572, 20.241], [4.743, 1.109, 15.475], [9.586, 7.73, 21.934], [2.977, 7.771, 18.372], [1.97, 5.958, 18.66], [2.016, 9.643, 18.245], [4.333, 7.731, 21.924], [0.835, 4.23, 16.243], [4.164, 9.992, 15.177], [0.734, 1.039, 18.328], [9.81, 3.791, 16.251], [1.661, 2.966, 13.11], [4.705, 5.131, 12.459], [1.344, 3.883, 18.652], [10.491, 9.638, 14.184], [8.489, 6.35, 15.719], [4.302, 4.521, 16.788], [9.996, 1.721, 10.011], [4.252, 2.4, 15.493], [0.552, 2.322, 20.377], [0.437, 9.336, 16.81], [5.945, 0.666, 18.283], [9.788, 9.14, 15.656], [2.976, 9.692, 16.305], [9.205, 3.765, 17.958], [2.932, 2.533, 13.305], [8.483, 9.72, 12.485], [5.454, 8.904, 15.456], [1.776, 2.274, 19.1], [0.125, 5.251, 12.636], [5.764, 6.151, 20.059]]}, "structure_after_r2SCAN": {"cell_angstrom": [10.5, 10.5, 29.0], "elements": "O O O O Si Si O Si Si Si Si O O Si O O O O Si O O O Si O O O Si Si O Si Si Si Si O O O O Si O O O Si O Si O O O O Si O O O O O O Si Si O Si O O O O O Si O O O O Si O O Hf O O O O O O O O O O O O O O Hf O Hf O Hf O O Hf O O O O O Hf Hf O Hf O O O O O Hf O Hf Hf Hf O Hf O Hf O Hf O O O O O O Hf Hf Hf O Hf O O O Hf Hf Hf O O O O Hf Hf O O V O V O O O O B B O B O O O V O O B O O V O O", "tags": "111001101011111101001001001001000101011101111011100000110100111010100101112111121122211222112212121121212222222112221212121211122212112121121112111111111111111111111111", "positions_angstrom": [[1.361, 3.856, 10.79], [0.56, 10.439, 11.787], [9.862, 2.219, 15.467], [1.158, 9.436, 7.137], [10.282, 9.322, 7.943], [6.418, 5.273, 12.292], [3.785, 1.806, 12.405], [3.871, 9.848, 6.451], [8.415, 1.411, 15.491], [7.702, 5.45, 6.403], [3.511, 0.359, 9.297], [4.238, 7.038, 10.756], [0.95, 6.395, 10.411], [10.163, 9.407, 12.597], [9.153, 5.149, 15.449], [7.774, 1.228, 14.045], [6.388, 6.367, 6.203], [4.728, 5.616, 15.898], [8.786, 3.986, 8.796], [4.925, 8.612, 6.281], [10.227, 4.652, 8.909], [4.45, 1.598, 8.773], [5.206, 7.167, 6.964], [10.485, 7.85, 12.38], [5.641, 7.363, 8.529], [8.546, 9.056, 5.363], [3.957, 6.609, 12.297], [4.771, 2.083, 7.259], [7.656, 3.997, 5.668], [1.09, 4.966, 9.636], [1.164, 9.407, 5.525], [3.706, 4.853, 7.859], [9.131, 0.048, 5.766], [4.798, 4.976, 9.082], [3.899, 6.18, 6.924], [8.095, 3.699, 10.178], [9.299, 10.493, 7.396], [8.234, 2.972, 11.584], [5.933, 10.489, 12.646], [4.563, 7.525, 13.482], [9.624, 7.906, 7.483], [0.49, 0.48, 10.204], [2.388, 6.652, 12.598], [7.491, 0.422, 12.663], [4.158, 10.301, 10.721], [0.422, 7.996, 5.117], [2.017, 0.777, 9.696], [6.581, 5.984, 10.818], [5.364, 6.346, 9.772], [3.931, 3.467, 7.028], [6.352, 2.299, 7.127], [4.395, 0.877, 6.216], [0.125, 0.099, 5.06], [2.744, 9.601, 5.266], [7.437, 6.499, 16.314], [0.623, 3.69, 12.219], [9.46, 7.758, 5.847], [3.63, 10.041, 13.533], [7.792, 2.586, 6.474], [8.871, 6.288, 5.627], [7.141, 3.845, 12.457], [7.677, 1.465, 11.477], [6.959, 6.203, 13.536], [8.246, 1.367, 5.484], [4.381, 0.298, 12.236], [8.867, 2.793, 7.685], [9.662, 3.014, 12.356], [2.251, 5.004, 8.558], [7.91, 5.144, 8.008], [0.888, 6.56, 12.014], [3.472, 9.816, 8.039], [0.012, 9.553, 9.508], [10.068, 0.646, 19.825], [8.641, 7.934, 18.341], [1.757, 9.527, 23.919], [9.369, 7.547, 15.422], [8.689, 0.718, 18.443], [7.516, 2.285, 16.472], [3.502, 6.009, 20.258], [6.999, 6.028, 23.921], [3.429, 9.616, 20.154], [3.315, 0.997, 18.406], [2.071, 7.776, 22.102], [9.814, 9.532, 23.869], [9.811, 6.036, 23.876], [4.706, 3.263, 16.489], [8.744, 2.618, 20.202], [5.852, 0.779, 23.49], [4.602, 4.286, 21.909], [8.444, 6.032, 22.4], [6.667, 4.387, 18.387], [4.721, 7.882, 19.784], [4.601, 0.779, 21.904], [7.327, 4.281, 22.106], [5.774, 6.969, 14.894], [7.326, 0.78, 22.105], [0.671, 7.048, 18.045], [4.557, 6.039, 23.867], [8.771, 5.874, 19.987], [0.84, 5.899, 20.195], [5.856, 4.28, 23.493], [4.824, 0.816, 19.79], [7.326, 7.78, 22.108], [5.061, 4.42, 19.796], [2.075, 0.779, 22.102], [9.854, 0.78, 21.915], [9.813, 2.53, 23.87], [7.0, 9.53, 23.922], [2.072, 4.283, 22.096], [3.189, 9.528, 22.386], [4.558, 9.531, 23.859], [7.432, 2.431, 18.466], [10.146, 7.621, 19.666], [0.609, 0.778, 23.496], [9.853, 4.283, 21.916], [5.851, 7.78, 23.494], [6.086, 7.95, 18.234], [0.61, 4.279, 23.497], [8.67, 10.326, 15.996], [0.607, 7.777, 23.5], [0.72, 9.394, 19.625], [1.756, 6.025, 23.92], [8.724, 9.53, 20.317], [1.756, 2.532, 23.913], [5.929, 2.568, 19.963], [4.002, 4.872, 18.025], [7.331, 6.32, 18.457], [3.192, 6.03, 22.388], [8.442, 9.53, 22.398], [4.559, 2.531, 23.858], [10.206, 4.207, 19.853], [7.0, 2.53, 23.917], [3.538, 2.95, 14.486], [5.966, 9.557, 20.185], [8.444, 2.53, 22.396], [7.372, 9.581, 18.74], [3.191, 2.532, 22.384], [3.424, 2.624, 20.227], [4.862, 1.18, 15.403], [9.854, 7.777, 21.916], [3.204, 7.825, 18.378], [2.216, 6.01, 18.636], [2.241, 9.699, 18.216], [4.601, 7.779, 21.906], [1.031, 4.247, 16.216], [4.339, 10.038, 15.139], [0.972, 1.075, 18.322], [10.005, 3.824, 16.222], [1.706, 2.862, 13.093], [4.77, 5.176, 12.502], [1.577, 3.93, 18.627], [10.63, 9.68, 14.196], [8.663, 6.394, 15.692], [4.491, 4.597, 16.733], [10.064, 1.724, 10.046], [4.38, 2.477, 15.419], [0.801, 2.378, 20.368], [0.619, 9.374, 16.821], [6.185, 0.711, 18.28], [9.961, 9.179, 15.672], [3.18, 9.715, 16.297], [9.434, 3.826, 17.94], [3.008, 2.524, 13.282], [8.549, 9.681, 12.573], [5.657, 8.981, 15.408], [2.024, 2.324, 19.079], [0.302, 5.222, 12.726], [6.013, 6.2, 20.038]]}, "run_times": ["melt and quench of 2 cells with the learned potential PET-MAD, 64 runs (168 atoms): 3,073 to 8,856 s each on 4 vCPUs (AMD EPYC, Intel Xeon).", "r²SCAN relaxation, 128 runs (168 atoms): 133 to 904 s each on 16 vCPUs (AMD EPYC, Intel Xeon).", "HSE06 single point, 4 runs (168 atoms): 426 to 1,150 s each on 16 vCPUs (AMD EPYC, Intel Xeon)."]}